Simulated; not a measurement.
{"formula": "Cu2MgO4", "space_group": "I4_1/a", "property": "point defect", "of": {"defect": "C on O's site"}, "method": {"name": "HSE06 supercell at one k-point, with the atoms held where r²SCAN left them after a search in PBEsol, and corrected for its size", "program": "VASP 6.6.1, with our DFT code for the band gap and the permittivities, and pydefect 0.10.1 for the correction"}, "notes": ["Charges from +4 to −2 were calculated, in a supercell of 84 atoms whose images lie 9.7 Å apart. There, at one mean-value k-point, away from Γ, VASP relaxed 22 defect structures with PBEsol, and then, with r²SCAN, the best at each charge that the defect held. A relaxation stops, often at its first step in the second functional, once it is predicted to gain under 4 meV more in the first or 8 meV in the second, and that gain is counted. One that runs out of steps may have up to 50 meV left. The size correction (after Kumagai and Oba) uses a static permittivity of 11 to 24 by axis.", "Each charge's spin was chosen at a k-point that splits degenerate levels, and in PBEsol unless another came close there, so a higher one may be the true one. Only the nearest neighbours are listed, so longer bonds may be left out.", "The remaining notes are on the crystal's structure and ground state.", "In our tests on oxides and fluorides of Cu or Ag that is beyond divalent, the gap in r²SCAN was typically 45 to 65% narrower than HSE06's, which may itself be too wide."], "caution": "Some of these results are doubtful; see the notes after them.", "values": {"host_band_gap_eV": 2.12, "stable_charges": null, "transition_levels": [{"charges": "+3/+1", "above_valence_band_eV": null, "below_conduction_band_eV": null}, {"charges": "+1/0", "above_valence_band_eV": 1.56, "below_conduction_band_eV": 0.56}]}, "structure": {"origin_choice": 2, "cell": {"a": 5.368, "c": 9.313}, "sites": [["Cu", "8c", 0, 0, 0], ["Mg", "4b", 0, 0.25, 0.625], ["O", "16f", 0.1569, 0.0468, 0.8272]], "relaxed_in": "r²SCAN", "starting_structure": "a calculated one from the Alexandria database"}, "ground_state": {"method": "r²SCAN", "program": "our DFT code", "energy_above_hull_meV_per_atom": 12, "magnetic_order": "none"}, "notes_on_the_results": {"notes": ["VASP then ran HSE06 on four of the defect's structures and on the perfect cell, with the atoms held. Those are the states that were stable in r²SCAN or might become so, and the hybrid hasn't tested any other charge. The valence-band top is the perfect cell's highest level, moved by r²SCAN's step from its k-point to the true top, and the gap of 2.1 eV is HSE06's by our DFT code.", "At a charge of +2 it was run only without spin, between two states that have spin. So a lower state there may have been missed, and the level that skips it isn't settled.", "As the Fermi level rises through the gap, the defect's charge seems to go from +3 to +1, then 0. (+3/+1) isn't settled, and came out 0.77 eV above the valence-band top and 1.35 eV below the conduction-band bottom. It takes more than one electron at once (negative U), and there the charge +2 lies 0.25 eV higher. (+1/0) lies 1.56 eV above the valence-band top and 0.56 eV below the conduction-band bottom. No negative state was found to be stable in the gap.", "Counting from the valence-band top, the study from r²SCAN's energies, in the same gap, has (+3/+1) at 1.15 eV; (+1/0) not settled.", "At a charge of 0, with two unpaired electrons and 57% of the atoms' spin on three Cu, it has 2 O at 1.30 to 1.34 Å and 2 Cu at 1.86 to 1.88 Å, where O had 2 Cu at 1.83 Å and 1 Mg at 2.19 Å (of which 1 Mg is now 2.77 Å away), and lies 1.3 Å off the site. At a charge of +1, with one unpaired electron and 54% of the atoms' spin on two Cu, it has 2 O at 1.29 to 1.34 Å and 2 Cu at 1.86 to 1.89 Å, where O had 2 Cu at 1.83 Å and 1 Mg at 2.19 Å (of which 1 Mg is now 2.77 Å away), and lies 1.2 Å off the site. At a charge of +3, with one unpaired electron and 60% of the atoms' spin on two Cu, it has 2 O at 1.28 Å and 1 Cu at 1.95 Å, where O had 2 Cu at 1.83 Å and 1 Mg at 2.19 Å (of which 1 Cu is now 3.58 Å away and 1 Mg is now 2.80 Å away), and lies 1.8 Å off the site, and one Cu atom has moved 1.1 Å away from the defect's site.", "At a charge of 0, HSE06 leaves a force of 1.7 eV/Å, net of any in the perfect cell, on an atom, so that state might gain up to some tenths of an eV by relaxing."], "on_the_method": {"known_error": "Only two deep acceptors' levels were checked, which were 0.06 and 0.13 eV deeper than measured."}}, "run_times": {"this_property": ["Our DFT code, r²SCAN single point (14 atoms, 75 k-points): 3 s on 4 vCPUs (AMD EPYC).", "Our DFT code, HSE06 single point with band energies (14 atoms, 5×5×5 k-mesh, bands at 1 k-point): 47 s on 16 vCPUs (Intel Xeon).", "Our DFT code, r²SCAN single point with band energies (14 atoms, 128 k-points, bands at 4 k-points): 4 s on 4 vCPUs (AMD EPYC).", "Our DFT code, r²SCAN DFPT Γ-point phonons, permittivity and Born charges with their ground state (14 atoms, 6×6×6 k-mesh, further k-points of its own for the field's response): 47 s on 16 vCPUs (AMD EPYC).", "pydefect, finite-size charge corrections, 25 runs: 2 to 4 s each on 4 vCPUs, summing to 60 s.", "Its runs, timed or not, include those on the perfect crystal, and the semilocal search for the defect's structures."]}}